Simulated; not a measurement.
{"formula": "AgPO3", "space_group": "P2_1/c", "property": "phonon spectrum", "method": {"name": "harmonic phonons by finite displacements in r²SCAN", "program": "The DFT code for the forces and phonopy 4.13 for the interpolation, with our own scripts for the force constants and sums", "known_error": "In our tests of r²SCAN on insulators without moments, the highest optical frequency at Γ, without any longitudinal shift, was typically 1.3% from the measured one (91 crystals) and the entropy at 298 K 1.2% (62), with nine in ten within about 6 and 4%, but one soft polar mode was 30% too low."}, "notes": ["The force constants are from frozen waves at 8 distinct wavevectors, on a superlattice that is at least 11 Å across.", "The LO–TO splitting is from Born charges and ε∞ found by perturbation theory with r²SCAN.", "The optical frequencies at Γ are without the shift of the longitudinal modes.", "The sums over the modes are given whether or not the crystal survives to each temperature, and leave out anharmonicity and thermal expansion.", "An instability between the calculated wavevectors could be missed, as could a weak one to a uniform strain.", "The Debye temperature is that of a Debye spectrum with the same mean frequency, and can lie far from the usual one, which rests on the sound waves.", "The dispersion's lines are in the reciprocal axes of the conventional cell, and run from Γ up to the wave that doubles the primitive cell. A point with * is interpolated, which is least sure for the lowest branches, and can make a real mode imaginary. At ζ = 0 the longitudinal modes have their shift for that direction. Only the lowest and the highest modes are listed, and … stands for the rest.", "Wavevectors q are in the reciprocal axes of the conventional cell.", "The remaining notes are on the crystal's structure and ground state.", "r²SCAN puts Cu's and Ag's filled d levels too high, so such a compound's gap is typically 0.8 to 1.5 eV too narrow, and can close."], "values": {"has_imaginary_modes": false, "highest_frequency_cm-1": 1255, "optical_frequencies_at_gamma_cm-1": [39, 41, 47, 49, 50, 50, 53, 56, 56, 58, 60, 63, 65, 70, 73, 75, 80, 85, 86, 88, 88, 89, 91, 93, 98, 100, 106, 108, 110, 118, 119, 130, 133, 136, 142, 143, 147, 150, 158, 159, 166, 178, 190, 201, 206, 243, 247, 257, 264, 266, 288, 308, 309, 316, 327, 329, 329, 365, 366, 378, 381, 385, 395, 399, 399, 440, 440, 445, 448, 469, 472, 478, 485, 487, 490, 492, 500, 501, 502, 518, 518, 558, 560, 575, 587, 702, 702, 705, 708, 729, 736, 801, 807, 878, 878, 947, 958, 1003, 1027, 1029, 1038, 1040, 1046, 1070, 1078, 1079, 1097, 1130, 1133, 1191, 1192, 1194, 1206, 1208, 1212, 1219, 1229], "highest_longitudinal_frequency_at_gamma_cm-1": 1253, "frequencies_at_zone_boundary_cm-1": {"q = (0, 0, 1/2)": [26, 26, 28, 28, 41, 41, 44, 44, 53, 53, 56, 56, 61, 61, 65, 65, 68, 68, 80, 80, 84, 84, 91, 91, 95, 95, 100, 100, 103, 103, 107, 107, 120, 120, 130, 130, 141, 141, 146, 146, 154, 154, 166, 166, 183, 183, 204, 204, 244, 244, 262, 262, 276, 276, 309, 309, 323, 323, 327, 327, 368, 368, 378, 378, 392, 392, 397, 397, 444, 444, 446, 446, 473, 473, 485, 485, 489, 489, 497, 497, 501, 501, 518, 518, 559, 559, 586, 586, 703, 703, 708, 708, 734, 734, 804, 804, 878, 878, 956, 956, 1028, 1028, 1039, 1039, 1045, 1045, 1078, 1078, 1099, 1099, 1131, 1131, 1193, 1193, 1206, 1206, 1214, 1214, 1226, 1226], "q = (1/2, 0, 0)": [33, 33, 37, 40, 44, 45, 46, 47, 48, 49, 56, 58, 60, 62, 63, 64, 71, 74, 79, 81, 84, 88, 89, 91, 92, 93, 100, 105, 110, 110, 111, 112, 122, 123, 123, 128, 133, 137, 142, 145, 146, 158, 160, 173, 175, 181, 200, 208, 239, 244, 267, 273, 278, 286, 301, 302, 305, 316, 333, 345, 358, 365, 379, 386, 389, 392, 398, 406, 439, 443, 450, 451, 467, 471, 477, 482, 487, 489, 492, 500, 501, 503, 519, 519, 564, 569, 578, 582, 702, 707, 707, 713, 732, 734, 807, 808, 878, 878, 954, 993, 1019, 1022, 1027, 1027, 1042, 1044, 1074, 1076, 1078, 1109, 1131, 1137, 1190, 1192, 1194, 1203, 1217, 1225, 1226, 1231], "q = (0, 1/2, 1/2)": [34, 34, 38, 38, 44, 44, 48, 48, 52, 52, 54, 54, 59, 59, 66, 66, 75, 75, 77, 77, 86, 86, 91, 91, 95, 95, 104, 104, 112, 112, 113, 113, 117, 117, 122, 122, 136, 136, 141, 141, 160, 160, 170, 170, 186, 186, 191, 191, 248, 248, 260, 260, 289, 289, 294, 294, 331, 331, 331, 331, 366, 366, 370, 370, 402, 402, 402, 402, 433, 433, 438, 438, 461, 461, 462, 462, 506, 506, 509, 509, 533, 533, 536, 536, 544, 544, 545, 545, 701, 701, 705, 705, 768, 768, 775, 775, 915, 915, 922, 922, 1029, 1029, 1030, 1030, 1046, 1046, 1050, 1050, 1110, 1110, 1110, 1110, 1194, 1194, 1203, 1203, 1213, 1213, 1253, 1253], "q = (0, 1/2, 0)": [34, 34, 39, 39, 45, 45, 47, 47, 54, 54, 54, 54, 58, 58, 63, 63, 74, 74, 77, 77, 87, 87, 92, 92, 95, 95, 103, 103, 105, 105, 116, 116, 116, 116, 128, 128, 138, 138, 144, 144, 154, 154, 172, 172, 187, 187, 191, 191, 249, 249, 261, 261, 285, 285, 298, 298, 328, 328, 334, 334, 366, 366, 369, 369, 401, 401, 402, 402, 433, 433, 438, 438, 460, 460, 463, 463, 502, 502, 514, 514, 534, 534, 536, 536, 544, 544, 545, 545, 700, 700, 707, 707, 768, 768, 775, 775, 913, 913, 926, 926, 1026, 1026, 1031, 1031, 1045, 1045, 1052, 1052, 1109, 1109, 1110, 1110, 1194, 1194, 1204, 1204, 1212, 1212, 1253, 1253], "q = (1/2, 0, 1/2)": [35, 35, 40, 40, 43, 43, 46, 46, 49, 49, 57, 57, 60, 60, 66, 66, 71, 71, 75, 75, 85, 85, 90, 90, 99, 99, 101, 101, 111, 111, 113, 113, 118, 118, 128, 128, 132, 132, 145, 145, 151, 151, 170, 170, 176, 176, 204, 204, 242, 242, 272, 272, 279, 279, 302, 302, 312, 312, 337, 337, 362, 362, 381, 381, 390, 390, 403, 403, 444, 444, 448, 448, 469, 469, 479, 479, 489, 489, 497, 497, 501, 501, 519, 519, 570, 570, 578, 578, 704, 704, 713, 713, 732, 732, 807, 807, 878, 878, 970, 970, 1027, 1027, 1032, 1032, 1038, 1038, 1076, 1076, 1086, 1086, 1136, 1136, 1191, 1191, 1199, 1199, 1220, 1220, 1230, 1230], "q = (1/2, 1/2, 1/2)": [40, 40, 41, 41, 47, 47, 48, 48, 51, 51, 54, 54, 67, 67, 67, 67, 71, 71, 76, 76, 88, 88, 88, 88, 92, 92, 99, 99, 112, 112, 114, 114, 120, 120, 125, 125, 132, 132, 140, 140, 153, 153, 165, 165, 198, 198, 207, 207, 246, 246, 249, 249, 289, 289, 290, 290, 327, 327, 331, 331, 369, 369, 369, 369, 401, 401, 403, 403, 436, 436, 443, 443, 459, 459, 462, 462, 502, 502, 506, 506, 531, 531, 532, 532, 545, 545, 546, 546, 702, 702, 705, 705, 770, 770, 777, 777, 914, 914, 919, 919, 1031, 1031, 1032, 1032, 1048, 1048, 1048, 1048, 1109, 1109, 1113, 1113, 1195, 1195, 1198, 1198, 1215, 1215, 1247, 1247], "q = (1/2, 1/2, 0)": [40, 40, 40, 40, 47, 47, 50, 50, 52, 52, 57, 57, 62, 62, 66, 66, 73, 73, 77, 77, 85, 85, 87, 87, 94, 94, 100, 100, 112, 112, 114, 114, 119, 119, 128, 128, 135, 135, 140, 140, 152, 152, 161, 161, 201, 201, 206, 206, 243, 243, 253, 253, 287, 287, 291, 291, 328, 328, 332, 332, 365, 365, 373, 373, 401, 401, 403, 403, 438, 438, 440, 440, 459, 459, 462, 462, 500, 500, 507, 507, 530, 530, 533, 533, 545, 545, 546, 546, 701, 701, 706, 706, 770, 770, 777, 777, 915, 915, 918, 918, 1026, 1026, 1038, 1038, 1046, 1046, 1050, 1050, 1108, 1108, 1114, 1114, 1195, 1195, 1199, 1199, 1214, 1214, 1247, 1247]}, "dispersion_cm-1": {"(ζ, 0, 0)": {"ζ = 0": [0, 0, 0, 39, 41, 47, 49, 50, 50, 53, 56, 56, 58, 60, 63, 65, 71, "…", 1208, 1212, 1219, 1228, 1229], "ζ = 1/4*": [24, 26, 35, 40, 40, 40, 45, 49, 53, 55, 56, 58, 61, 62, 62, 67, "…", 1202, 1217, 1220, 1228, 1230], "ζ = 1/2": [33, 33, 37, 40, 44, 45, 46, 47, 48, 49, 56, 58, 60, 62, 63, "…", 1203, 1217, 1225, 1225, 1231]}, "(0, ζ, 0)": {"ζ = 0": [0, 0, 0, 39, 41, 47, 49, 50, 50, 53, 56, 56, 58, 60, 63, 65, 70, "…", 1206, 1212, 1219, 1229, 1253], "ζ = 1/4*": [21, 29, 38, 40, 40, 45, 47, 49, 50, 51, 54, 56, 57, 60, 63, "…", 1201, 1212, 1217, 1243, 1254], "ζ = 1/2": [34, 34, 39, 39, 45, 45, 47, 47, 54, 54, 54, 54, 58, 58, 63, 63, 74, 74, 77, 77, 87, 87, 92, 92, 95, 95, 103, 103, 105, 105, "…", 1110, 1110, 1194, 1194, 1204, 1204, 1212, 1212, 1253, 1253]}, "(0, 0, ζ)": {"ζ = 0": [0, 0, 0, 39, 41, 47, 49, 50, 51, 53, 56, 56, 58, 60, 63, 65, 70, "…", 1208, 1212, 1219, 1220, 1229], "ζ = 1/4*": [14, 14, 23, 36, 41, 42, 44, 50, 53, 54, 56, 57, 59, 61, 66, "…", 1207, 1212, 1216, 1223, 1228], "ζ = 1/2": [26, 26, 28, 28, 41, 41, 44, 44, 53, 53, 56, 56, 61, 61, 65, 65, 68, 68, 80, 80, 84, 84, 91, 91, 95, 95, 100, 100, 103, 103, "…", 1131, 1131, 1193, 1193, 1206, 1206, 1214, 1214, 1226, 1226]}}, "density_of_states": {"bin_width_cm-1": 100, "percent_of_modes": [22, 17, 7, 9, 10, 8, 0, 6, 2, 2, 8, 5, 4]}, "mean_frequency_cm-1": 444, "mean_frequency_by_element_cm-1": {"Ag": 76, "P": 622, "O": 508}, "debye_temperature_of_the_mean_frequency_K": 852, "widest_gap_cm-1": 113, "branch_groups": [{"branches": 48, "range_cm-1": [0, 210], "kinetic_energy_percent": {"Ag": 49, "O": 39, "P": 11}}, {"branches": 12, "range_cm-1": [235, 345], "kinetic_energy_percent": {"O": 84, "P": 14}}, {"branches": 8, "range_cm-1": [357, 409], "kinetic_energy_percent": {"O": 91}}, {"branches": 20, "range_cm-1": [433, 587], "kinetic_energy_percent": {"O": 73, "P": 27}}, {"branches": 4, "range_cm-1": [700, 722], "kinetic_energy_percent": {"O": 62, "P": 38}}, {"branches": 4, "range_cm-1": [729, 808], "kinetic_energy_percent": {"P": 57, "O": 43}}, {"branches": 4, "range_cm-1": [878, 993], "kinetic_energy_percent": {"O": 83, "P": 17}}, {"branches": 12, "range_cm-1": [1003, 1137], "kinetic_energy_percent": {"O": 77, "P": 23}}, {"branches": 8, "range_cm-1": [1190, 1255], "kinetic_energy_percent": {"O": 55, "P": 45}}], "zero_point_energy_meV_per_atom": 82.6, "vibrational_free_energy_meV_per_atom": {"50 K": 82, "100 K": 79, "200 K": 65, "298 K": 44, "600 K": -51, "1000 K": -231}, "vibrational_entropy_J_per_K_mol_atoms": {"50 K": 3.8, "100 K": 8.9, "200 K": 17.0, "298 K": 23.3, "600 K": 37.0, "1000 K": 48.6}, "isochoric_heat_capacity_J_per_K_mol_atoms": {"50 K": 5.6, "100 K": 9.4, "200 K": 14.1, "298 K": 17.1, "600 K": 21.8, "1000 K": 23.6}, "isochoric_specific_heat_at_298_K_J_per_g_K": 0.459, "mean_on_site_force_constant_N_per_m": {"Ag": 50, "P": 983, "O": 364}, "rms_displacement_along_one_axis_at_298_K_Å": {"Ag": 0.148, "P": 0.104, "O": 0.133}, "rms_displacement_along_one_axis_at_0_K_Å": {"Ag": 0.051, "P": 0.045, "O": 0.065}, "rms_displacement_by_axis_at_298_K_Å": {"Ag": {"a": 0.143, "b": 0.132, "c": 0.172}, "P": {"a": 0.1, "b": 0.106, "c": 0.107}, "O": {"a": 0.125, "b": 0.137, "c": 0.134}}}, "structure": {"cell": {"a": 7.348, "b": 5.972, "c": 13.643, "beta": 118.53}, "sites": [["Ag", "4e", 0.0068, 0.1737, 0.1208], ["Ag", "4e", 0.2323, 0.0869, 0.4644], ["P", "4e", 0.242, 0.696, 0.2284], ["P", "4e", 0.435, 0.6065, 0.6115], ["O", "4e", 0.1166, 0.6379, 0.7525], ["O", "4e", 0.1339, 0.5512, 0.1267], ["O", "4e", 0.2449, 0.0323, 0.0443], ["O", "4e", 0.3617, 0.5461, 0.3376], ["O", "4e", 0.4341, 0.6829, 0.7246], ["O", "4e", 0.4777, 0.7, 0.0569]], "relaxed_in": "r²SCAN", "starting_structure": "a measured one from the Crystallography Open Database"}, "ground_state": {"method": "r²SCAN", "program": "dft", "energy_above_hull_meV_per_atom": 0, "magnetic_order": "none"}, "notes_on_the_results": {"notes": ["The zone's boundary is listed only where a wave doubles the cell. The softest mode there has 61% of its kinetic energy on Ag, 24% on O and 15% on P."]}, "run_times": {"this_property": ["r²SCAN single point, 272 runs: from 18 s (40 atoms, 64 k-points) to 2.8 min (80 atoms, 32 k-points) on 16 vCPUs, summing to 5.6 h.", "r²SCAN DFPT permittivity and Born charges with their ground state (40 atoms, 36 k-points, further k-points of its own for the field's response): 91 s on 16 vCPUs (AMD EPYC).", "phonopy, phonon spectrum and thermal properties from given force constants (40 atoms): 14 s on 4 vCPUs (AMD EPYC).", "phonopy, phonon density of states from given force constants (40 atoms): 6 s on 4 vCPUs (AMD EPYC).", "phonopy, phonon dispersion from given force constants (40 atoms): 3 s on 4 vCPUs (AMD EPYC).", "Together these used 90 vCPU-hours."]}}